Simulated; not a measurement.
{"formula": "Hf2ZrFeIr2Al3", "space_group": "Cm", "property": "Bader charges", "method": {"name": "r²SCAN, with Bader's analysis of the density", "program": "our DFT code", "known_error": "In our tests on over 100 crystals, our DFT code's and VASP's mean charges of an element differed by 0.01 e in the median, and by about 0.3 e at most, in perchlorates, where our DFT code's match a calculation with all the electrons."}, "notes": ["Sites are numbered by element in the order of the structure's list, and are given only where an element's atoms differ by 0.05 e or more.", "A Bader charge is not an oxidation state: in a salt it's usually smaller, and in an alloy it also counts how the atoms share the space.", "Our own script averages the atoms' charges, and gives any maximum of the density on a bond between two like atoms of a non-metal or metalloid to those atoms.", "Electrons between the atoms, as in an electride, count as an atom's unless the density has a maximum there.", "The values leave out spin–orbit coupling.", "The remaining notes are on the crystal's structure and ground state.", "The crystal's structure is within 0.1 Å of space group Imm2.", "r²SCAN puts the magnetic metals Cr, Fe and Co too low in energy beside many of their compounds, so one that has been made can seem unstable, most of all where that element is among its competing phases.", "A non-collinear magnetic order, of which none was calculated, may be lower.", "r²SCAN can give a metal moments that are too large, or that the real one lacks, and can choose the wrong order."], "caution": "The crystal's structure or ground state is in some doubt; see the notes after the results.", "values": {"mean_charges_e": {"Hf": 1.64, "Zr": 1.6, "Fe": -2.79, "Ir": -2.99, "Al": 1.3}, "charges_of_unlike_sites_e": {"Ir1": -2.96, "Ir2": -3.01, "Al1": 1.24, "Al2": 1.33, "Al3": 1.36, "Al4": 1.25}, "mean_basin_volumes_Å3": {"Hf": 13.5, "Zr": 13.5, "Fe": 24.8, "Ir": 28.3, "Al": 9.5}}, "structure": {"cell": {"a": 9.83, "b": 12.463, "c": 6.737, "beta": 133.26}, "sites": [["Hf", "4b", 0, 0.1985, 0], ["Hf", "4b", 0.0013, 0.1982, 0.4968], ["Zr", "2a", 0.4029, 0, 0.8998], ["Zr", "2a", 0.4048, 0, 0.4033], ["Fe", "2a", 0.8013, 0, 0.8143], ["Fe", "2a", 0.8027, 0, 0.2865], ["Ir", "4b", 0.3011, 0.1669, 0.0494], ["Ir", "4b", 0.3019, 0.1694, 0.5489], ["Al", "2a", 0.0519, 0, 0.8006], ["Al", "2a", 0.0635, 0, 0.3108], ["Al", "4b", 0.1718, 0.3684, 0.9203], ["Al", "4b", 0.178, 0.3744, 0.4251]], "relaxed_in": "r²SCAN", "starting_structure": "a calculated one from the Open Quantum Materials Database"}, "ground_state": {"method": "r²SCAN", "program": "our DFT code", "energy_above_hull_meV_per_atom": 77, "magnetic_order": "antiferromagnetic"}, "notes_on_the_results": {"notes": ["The remaining notes are on the crystal's structure and ground state.", "The crystal's relaxation began in space group Amm2 with 9 atoms in the primitive cell, and didn't keep that symmetry.", "Against the structure on which the magnetic orders were first compared, the lowest one's relaxation strains the crystal by up to 1.1% and shifts atoms by up to 0.10 Å."]}, "run_times": {"this_property": ["Our DFT code, r²SCAN single point with Bader charges (36 atoms, 192 k-points, spin-polarised): 16 min on 16 vCPUs (AMD EPYC)."]}}